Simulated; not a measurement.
{"formula": "SrIr2Al3", "space_group": "Cmcm", "property": "electric field gradients and quadrupole couplings", "method": {"name": "r²SCAN", "program": "dft", "known_error": "These runs use's own PAW data, which differ from the ground state's."}, "notes": ["The gradients are for atoms at rest. Vzz is the tensor's principal value of largest size. A coupling is the size of eQVzz/h, for the isotope's tabulated quadrupole moment Q (Stone, IAEA, INDC(NDS)-0833, 2021). A site's number counts its element's sites in the structure's order.", "Spin–orbit coupling is left out, which can move the gradients at and beside Ir. In our tests it moved some heavy elements' by next to nothing, and Bi's in Bi₂Se₃ by over half."], "caution": "Some of these results are doubtful; see the notes after them.", "structure": {"cell": {"a": 10.333, "b": 7.848, "c": 5.616}, "sites": [["Sr", "4c", 0, 0.1532, 0.25], ["Ir", "8e", 0.3022, 0, 0], ["Al", "4c", 0, 0.5606, 0.25], ["Al", "8g", 0.1997, 0.7763, 0.25]], "relaxed_in": "r²SCAN", "starting_structure": "a calculated one from the Alexandria database"}, "values": {"sites": {"Sr": {"Vzz_1e21_V_per_m2": -5.06, "asymmetry": 0.55, "isotope": "87Sr", "quadrupole_coupling_size_MHz": 37.3, "highest_NQR_line_MHz": 6.07}, "Ir": {"Vzz_1e21_V_per_m2": -31.4, "asymmetry": 0.04, "Vzz_axis": "at 51° to its shortest bond (to Al)", "isotope": "191Ir", "quadrupole_coupling_size_MHz": 619, "highest_NQR_line_MHz": 310}, "Al1": {"Vzz_1e21_V_per_m2": -3.95, "asymmetry": 0.87, "isotope": "27Al", "quadrupole_coupling_size_MHz": 14.0, "highest_NQR_line_MHz": 3.79}, "Al2": {"Vzz_1e21_V_per_m2": 4.03, "asymmetry": 0.89, "isotope": "27Al", "quadrupole_coupling_size_MHz": 14.3, "highest_NQR_line_MHz": 3.84}}}, "ground_state": {"method": "r²SCAN", "program": "dft", "energy_above_hull_meV_per_atom": 4, "magnetic_order": "none"}, "notes_on_the_results": {"notes": ["Among the atoms of Ir, Vzz lies along 2 different directions.", "By Löwdin's projections in the DFT code, Ir's d orbitals hold 8.21 electrons, and dxy + dx²−y² − (dxz + dyz)/2 − dz² is +0.12, with z along the axis of Vzz. These counts move charge from anions to cations, so they compare only between sites with like neighbours, and to about 0.03 electron. A positive imbalance makes Vzz more positive, but uneven p orbitals, which aren't counted, often outweigh it.", "The gradient at Ir is less sure than the known error says.", "At Sr, Al1 and Al2, a coarser mesh of k-points may change the gradient by up to a quarter, or by 0.04 × 10²¹ V/m² where it is small.", "Where the asymmetry is near 1, Vzz's sign and axis say little."]}, "run_times": {"this_property": ["r²SCAN single point with electric field gradients (12 atoms, 900 k-points): 98 s on 4 vCPUs (Intel Xeon).", "r²SCAN single point with electric field gradients on a coarser k-mesh as a check (12 atoms, 420 k-points): 45 s on 4 vCPUs (Intel Xeon).", "r²SCAN single point (12 atoms, 420 k-points): 14 s on 16 vCPUs (AMD EPYC).", "Together these used 13 vCPU-minutes."]}}